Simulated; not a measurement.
{"formula": "Cs2CeSnS4", "space_group": "P2/m", "property": "band gap", "method": {"name": "HSE06, without phonons or spin–orbit coupling, but for the values that name the coupling", "program": "dft", "known_error": "In our three tests on gaps that end in an empty f level, HSE06 without spin–orbit coupling lay 0 to 1.1 eV above the measured optical gap."}, "notes": ["The change that spin–orbit coupling makes to the gap is from HSE06 made self-consistent with it.", "Coordinates of k are in the reciprocal axes of the conventional cell.", "The remaining notes are on the crystal's structure and ground state.", "r²SCAN leaves the 4f electron of trivalent Ce at the Fermi level, which can make an insulator a metal. A partly filled 4f shell has several states in r²SCAN, and a calculation can end in one that is up to 0.1 eV per atom above the lowest.", "The ground state's two gaps alone don't show whether spin–orbit coupling has inverted the bands."], "caution": "The crystal's structure or ground state is in some doubt; see the notes after the results.", "structure": {"cell": {"a": 7.314, "b": 4.178, "c": 8.239, "beta": 106.52}, "sites": [["Cs", "1a", 0, 0, 0], ["Cs", "1e", 0.5, 0.5, 0], ["Ce", "1f", 0, 0.5, 0.5], ["Sn", "1g", 0.5, 0, 0.5], ["S", "2m", 0.2178, 0, 0.6826], ["S", "2n", 0.2544, 0.5, 0.3166]], "relaxed_in": "r²SCAN+rVV10", "starting_structure": "a calculated one from the Alexandria database"}, "values": {"band_gap_eV": 0.91, "gap_type": "direct", "valence_top_at": "zone-boundary point k = (0, 0.5, 0.5)", "conduction_bottom_at": "zone-boundary point k = (0, 0.5, 0.5)", "least_direct_gap_eV": 0.91, "band_gap_with_spin_orbit_eV": 0.82, "least_direct_gap_with_spin_orbit_eV": 0.82}, "ground_state": {"method": "r²SCAN+rVV10", "program": "dft", "energy_above_hull_meV_per_atom": 83, "band_gap_eV": 0.29, "band_gap_with_spin_orbit_eV": 0.16, "magnetic_order": "none"}, "notes_on_the_results": {"notes": ["The remaining notes are on the crystal's structure and ground state.", "Its Ce comes out tetravalent, with no moment, which is doubtful in a compound without N, O, F or Cl: in our tests Ce was trivalent in all 30 such compounds that had a gap and a measured structure, though most of their formulas ask for that. So the real crystal, if it exists, may have moments on Ce, and then a narrower gap or none, whatever the method's usual error."]}, "run_times": {"this_property": ["HSE06 single point with band energies, 6 runs (8 atoms): from 70 s (30 k-points, bands at 7 k-points) to 3.4 min (72 k-points, bands at 8 k-points) on 16 vCPUs (Intel Xeon), summing to 14 min.", "HSE06 single point, 3 runs (8 atoms): from 52 s (30 k-points) to 2.5 min (72 k-points) on 16 vCPUs (Intel Xeon), summing to 4.3 min.", "HSE06+SOC single point with band energies, 2 runs (8 atoms, 45 k-points): 15 min (bands at 3 k-points) and 29 min (bands at 7 k-points) on 16 vCPUs (Intel Xeon).", "Together these used 17 vCPU-hours."]}}